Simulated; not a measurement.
{"formula": "Y4ScAg5", "space_group": "P4/mmm", "property": "relaxed structure and formation energy", "method": {"name": "r²SCAN", "program": "dft", "known_error": "On alloys and other crystals with few anions or none in our tests, it missed measured formation enthalpies by 0.05 eV per atom and volumes by 1.5% on average. Its competing phases and elements may have used any of our builds. Put on one zero, their energies agreed within 0.13 meV per atom in nine of ten, but about one magnetic run in fifty ended in another state."}, "notes": ["A learned potential took the relaxation's first steps, and DFT finished it. No distortion of lower symmetry was looked for, except any that an order of spins or orbitals brings, so the crystal may be unstable against one.", "The hull is built from a list of measured and predicted phases of these elements, in the same method. Most of those were relaxed by a learned potential and then loosely by DFT, which in a few left the potential's cell as it was.", "In our tests the cohesive energies of 22 transition metals missed by 0.4 eV per atom on average, and a compound carries its elements' errors in proportion.", "The states at the Fermi level are averaged over about 0.1 eV.", "A label such as Y1 counts that element's sites, in the structure's order.", "The formation energy is relative to hcp Y (ferromagnetic in r²SCAN, unlike the real metal; the moments lower that metal by about 40 meV per Y atom), hcp Sc (ferromagnetic in r²SCAN, unlike the real metal; the moments lower that metal by about 40 meV per Sc atom) and fcc Ag.", "Our list of phases has no other structure of this formula, so none was compared."], "structure": {"cell": {"a": 3.585, "c": 17.92}, "sites": [["Y", "2g", 0, 0, 0.1928], ["Y", "2g", 0, 0, 0.3975], ["Sc", "1a", 0, 0, 0], ["Ag", "1d", 0.5, 0.5, 0.5], ["Ag", "2h", 0.5, 0.5, 0.087], ["Ag", "2h", 0.5, 0.5, 0.2955]], "relaxed_in": "r²SCAN", "before_relaxation": {"source": "a calculated one from the Alexandria database", "space_group": "P4/mmm", "cell": {"a": 3.576, "c": 18.295}, "sites": [["Y", "2g", 0, 0, 0.1933], ["Y", "2g", 0, 0, 0.3978], ["Sc", "1a", 0, 0, 0], ["Ag", "1d", 0.5, 0.5, 0.5], ["Ag", "2h", 0.5, 0.5, 0.0877], ["Ag", "2h", 0.5, 0.5, 0.2957]]}}, "values": {"formation_energy_eV_per_atom": -0.306, "energy_above_hull_meV_per_atom": 6, "cohesive_energy_eV_per_atom": 3.79, "band_gap_eV": 0.0, "states_at_fermi_level_per_eV_per_atom": 0.59, "unenhanced_sommerfeld_coefficient_mJ_per_K2_per_mol_of_atoms": 1.38, "density_g_per_cm3": 6.78, "volume_Å3_per_atom": 23.03, "magnetic_order": "none", "dimensions_of_bonding": 3, "is_polar": false, "nearest_neighbours_Å": {"Sc–Ag": 2.98, "Y–Ag": 3.13}, "neighbours": {"Y1": "8 Ag (4 at 3.13 and 4 at 3.17 Å), 1 Sc at 3.45 Å and 5 Y (4 at 3.59 and 1 at 3.67 Å)", "Y2": "8 Ag at 3.13 Å and 6 Y (4 at 3.59 and 2 at 3.67 Å)", "Sc": "8 Ag at 2.98 Å, 2 Y at 3.45 Å and 4 Sc at 3.59 Å", "Ag1": "8 Y at 3.13 Å and 6 Ag (4 at 3.59 and 2 at 3.66 Å)", "Ag2": "4 Sc at 2.98 Å, 5 Ag (1 at 3.12 and 4 at 3.59 Å) and 4 Y at 3.17 Å", "Ag3": "8 Y at 3.13 Å and 6 Ag (4 at 3.59, 1 at 3.66 and 1 at 3.74 Å)"}, "lowest_mixture_of_other_formulas": [{"formula": "YAg", "space_group": "Pm-3m", "share_of_atoms": 0.8, "formation_energy_eV_per_atom": -0.323, "structure_is_from": "the Materials Project"}, {"formula": "ScAg", "space_group": "Pm-3m", "share_of_atoms": 0.2, "formation_energy_eV_per_atom": -0.266, "structure_is_from": "the Materials Project"}], "energy_above_that_mixture_meV_per_atom": 6}, "notes_on_the_results": {"notes": ["The relaxed crystal is itself among the listed phases, one from Alexandria.", "No lower state came from starting with parallel spins."]}, "run_times": {"relaxation_and_ground_state": ["The learned potential PET-MAD, first guess at the structure, which DFT may not use (10 atoms): 11 s on 4 vCPUs (AMD EPYC).", "r²SCAN single point, 5 runs (10 atoms): from 11 s (144 k-points, light settings) to 22 s (392 k-points) on 4 vCPUs (AMD EPYC), summing to 83 s.", "r²SCAN relaxation, 2 runs (10 atoms, 4 steps): 8 s (162 k-points) and 12 s (392 k-points) on 16 vCPUs (AMD EPYC).", "r²SCAN single point with band energies (10 atoms, 256 k-points, bands at 124 k-points): 10 s on 16 vCPUs (AMD EPYC).", "Together these used 14 vCPU-minutes."]}}